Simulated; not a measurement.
{"material": "amorphous SiO₂/largely crystalline HfO₂ with an oxide layer of U", "family": "dipole layers between amorphous silica and largely crystalline hafnia", "design": {"dopant": "U", "codopant": null, "share": 50}, "added_cations_1e14_per_cm2": {"U": 7.26}, "method": "Learned potentials made this structure. NEP89 quenched the two films, and PET-MAD relaxed them, and then, with every mass set to 25 u, melted the middle of the stack at 5000 K, held it at 3200 K for 4.5 ps, cooled it to 1400 K in 9 ps and then to 100 K, and relaxed it. r²SCAN at 500 eV (PAW, Γ point, dipole correction) then relaxed it for up to 12 steps, towards 0.12 eV/Å. Atoms tagged 0 stayed where the potentials put them, and those tagged 2 moved as one body. The undoped stacks' and crystalline oxides' values were calculated beforehand in the DFT code, with the same PAW files. A threshold shift is the vacuum step of a blank, which is the same stack with a layer of HfO₂, less this stack's.", "check_against_measurements": "This method missed its check: for six elements, differences between mean shifts were 0.32 V off, where 0.25 was allowed and predicting no change gives 0.44. That supports a large change's direction, and not its size. The other quantities are unchecked. No measured shift was compared for U.", "limits": "There is no silicon channel, gate metal or fixed charge, and the layer was put at the interface by hand. The potentials have no explicit long-range electrostatics. PET-MAD's energies favour large dipoles more than r²SCAN's do, so it probably exaggerates differences between layers. The slab's free faces can set its gap. The melt's height is fixed by an assumed volume for each oxide, which the added thickness mostly repeats.", "note": "This is one small glass. Its step scatters from glass to glass by 0.6 to 1.2 V, depending on the layer, so only the mean of many is a prediction. A state's shares are as the DFT code divides it among the atoms, and another division would give other shares.", "zero_of_the_shifts": "The blank only adds HfO₂ to HfO₂, which should shift nothing, yet its vacuum step lies 0.26 ± 0.05 V from that of the stack with no layer, for an unknown cause. So the zero of these shifts is unsure by about that much, and those from the blank were mostly more negative than the measured ones.", "threshold_shift_of_all_cells_V": {"mean": -0.264, "standard_error": 0.067, "cells": 119, "mean_from_the_stack_with_no_layer": -0.005}, "r2SCAN": {"vacuum_step_hafnia_less_silica_eV": -1.137, "slab_gap_eV": 1.711, "highest_filled_state_shares": {"O": 0.94, "Si": 0.0, "Hf": 0.05, "U": 0.01}, "lowest_empty_state_shares": {"O": 0.11, "Si": 0.0, "Hf": 0.0, "U": 0.88}, "threshold_shift_V": -0.451, "largest_force_left_eV_per_angstrom": 2.753, "dopants": {"U": {"effective_coordination_number": 4.11, "oxygen_bond_angstrom": 1.986, "share_of_its_oxygens_on_Si": 0.19, "share_of_its_oxygens_on_Hf": 0.58}}, "Si_O_Si_bridges": 44, "oxygens_on_one_Si": 8, "O_O_bonds": 0}, "structure_from_the_learned_potentials": {"cell_angstrom": [10.5, 10.5, 31.0], "elements": "O Si O O Si O O O O O O O Si Si O O Si Si O O Si O O O O O O Si Si O Si Si O Si Si Si O Si O O O Si Si O O O O O Si Si O O Si Si O O O O O O Si O O O O Si O O O O Si O O O O Hf O O Hf O O O O O O O Hf O O O O O O Hf O O O O Hf O O O Hf Hf O O Hf Hf O O O O O O O O Hf O Hf O Hf Hf O Hf O Hf O Hf O Hf Hf O Hf O O Hf O Hf Hf O O Hf O Hf U O O O O O O O O U O U O O O U O O U O O U O O O O O O O U O U", "tags": "11101010001001110000010010011111101100010101111100010010000101001011001012222211221111222121212211221211112221111112122212222121211121212221121111111111111111111111111111111111", "positions_angstrom": [[2.249, 5.32, 10.425], [1.991, 6.666, 11.262], [10.486, 1.228, 10.477], [10.174, 3.996, 5.494], [4.869, 2.603, 11.408], [6.128, 1.006, 5.972], [5.695, 1.593, 10.466], [4.032, 7.667, 8.595], [0.287, 7.834, 7.81], [8.171, 8.088, 8.159], [1.182, 5.668, 19.784], [9.475, 1.37, 5.885], [5.433, 10.312, 6.866], [2.988, 4.078, 9.714], [9.599, 9.153, 10.139], [0.12, 8.874, 13.31], [9.619, 8.668, 8.56], [2.504, 10.096, 7.128], [2.319, 4.42, 5.872], [2.261, 8.677, 6.326], [0.765, 8.012, 6.266], [7.014, 6.997, 10.25], [1.303, 0.606, 6.755], [10.314, 9.224, 5.655], [4.986, 2.012, 15.317], [5.412, 8.695, 6.549], [7.575, 3.194, 5.796], [2.369, 2.356, 12.99], [4.359, 8.2, 12.325], [4.353, 3.843, 10.522], [7.171, 6.828, 11.853], [9.205, 0.224, 10.589], [10.16, 3.932, 10.064], [4.936, 7.294, 7.291], [7.022, 4.024, 13.192], [0.615, 2.71, 10.603], [6.409, 2.52, 8.098], [6.594, 1.3, 9.16], [6.242, 6.45, 7.738], [1.975, 2.812, 9.708], [8.523, 5.543, 8.718], [10.037, 7.391, 12.962], [10.264, 0.127, 6.539], [8.066, 0.961, 9.684], [1.485, 0.48, 21.254], [3.218, 7.011, 12.284], [7.342, 5.256, 12.188], [5.843, 7.536, 12.458], [9.132, 2.937, 6.202], [0.816, 5.0, 6.126], [6.099, 10.469, 8.349], [1.931, 7.87, 10.19], [6.217, 2.586, 6.473], [9.75, 4.507, 8.592], [2.893, 3.426, 14.05], [9.269, 3.171, 7.807], [0.504, 5.069, 7.724], [4.152, 6.164, 6.415], [0.719, 6.55, 5.562], [4.166, 8.999, 10.883], [3.755, 4.588, 6.645], [6.529, 4.566, 14.621], [2.544, 9.824, 8.72], [3.454, 4.271, 8.209], [0.538, 6.605, 11.951], [7.463, 6.754, 8.731], [5.699, 3.251, 12.617], [8.635, 0.159, 12.099], [3.888, 0.28, 6.725], [4.923, 3.544, 6.147], [3.214, 8.642, 9.606], [9.679, 10.195, 8.002], [4.018, 5.517, 19.728], [2.694, 2.228, 23.486], [10.468, 2.219, 23.681], [4.098, 7.469, 23.976], [2.726, 0.47, 25.437], [7.978, 0.471, 25.437], [7.048, 0.644, 17.632], [6.624, 9.678, 19.215], [10.462, 5.716, 23.685], [7.972, 3.97, 25.452], [9.226, 2.275, 19.92], [1.906, 0.853, 13.554], [9.135, 5.612, 19.935], [9.826, 0.787, 14.504], [9.345, 3.966, 23.976], [2.722, 3.968, 25.446], [0.287, 0.464, 25.496], [0.371, 9.226, 16.254], [2.686, 5.713, 23.489], [6.594, 0.497, 21.457], [7.935, 5.714, 23.491], [7.86, 2.172, 21.291], [7.945, 2.23, 23.49], [10.469, 9.214, 23.677], [9.072, 3.889, 17.87], [3.781, 4.012, 21.886], [1.436, 2.218, 25.068], [7.975, 7.467, 25.442], [9.298, 9.133, 19.951], [5.534, 7.474, 25.506], [2.452, 9.211, 21.294], [7.94, 9.409, 21.332], [3.804, 2.283, 19.763], [6.472, 7.694, 21.179], [4.098, 3.97, 23.976], [6.687, 2.222, 25.073], [5.215, 9.218, 23.684], [10.147, 7.578, 18.13], [6.591, 3.864, 21.174], [4.158, 9.191, 13.597], [9.046, 0.485, 21.936], [7.888, 1.884, 16.116], [3.059, 10.471, 15.849], [0.284, 7.467, 25.501], [4.907, 10.466, 14.989], [5.538, 0.47, 25.498], [9.35, 7.465, 23.973], [5.531, 3.97, 25.505], [5.138, 0.552, 20.053], [4.104, 0.472, 23.972], [2.723, 7.467, 25.443], [6.682, 5.719, 25.076], [5.219, 2.223, 23.683], [10.35, 7.28, 20.175], [5.211, 5.722, 23.69], [7.729, 5.598, 21.322], [2.692, 9.217, 23.488], [2.545, 2.096, 21.433], [10.295, 3.91, 19.937], [0.95, 2.801, 18.506], [1.435, 9.214, 25.068], [9.072, 3.998, 21.848], [7.944, 9.217, 23.489], [0.0, 9.476, 18.313], [0.281, 3.966, 25.502], [9.355, 0.466, 23.971], [6.685, 9.219, 25.07], [3.966, 0.55, 21.843], [0.839, 1.394, 16.322], [1.431, 5.714, 25.072], [3.827, 7.352, 21.746], [5.428, 4.002, 19.386], [1.35, 9.826, 14.732], [1.921, 7.654, 14.939], [8.52, 7.537, 12.423], [6.255, 0.608, 13.499], [6.555, 2.01, 19.312], [6.556, 10.055, 15.974], [5.476, 3.978, 17.45], [1.331, 8.693, 19.722], [8.185, 2.918, 13.311], [2.59, 5.651, 21.272], [1.317, 7.312, 21.729], [1.047, 6.029, 15.699], [4.82, 7.575, 17.857], [1.965, 5.832, 17.224], [4.808, 0.729, 17.872], [9.905, 2.519, 16.976], [3.589, 1.846, 12.03], [6.557, 5.765, 19.523], [5.396, 7.586, 19.542], [3.951, 5.607, 15.397], [8.975, 7.42, 21.83], [4.638, 3.935, 15.433], [1.098, 2.937, 12.144], [4.055, 9.294, 19.988], [1.295, 3.688, 21.297], [0.248, 4.182, 15.76], [3.02, 3.183, 16.856], [10.082, 6.459, 14.311], [1.926, 0.093, 18.397], [8.056, 0.877, 14.019], [9.069, 0.424, 17.854], [2.772, 1.554, 17.666]]}, "structure_after_r2SCAN": {"cell_angstrom": [10.5, 10.5, 31.0], "elements": "O Si O O Si O O O O O O O Si Si O O Si Si O O Si O O O O O O Si Si O Si Si O Si Si Si O Si O O O Si Si O O O O O Si Si O O Si Si O O O O O O Si O O O O Si O O O O Si O O O O Hf O O Hf O O O O O O O Hf O O O O O O Hf O O O O Hf O O O Hf Hf O O Hf Hf O O O O O O O O Hf O Hf O Hf Hf O Hf O Hf O Hf O Hf Hf O Hf O O Hf O Hf Hf O O Hf O Hf U O O O O O O O O U O U O O O U O O U O O U O O O O O O O U O U", "tags": "11101010001001110000010010011111101100010101111100010010000101001011001012222211221111222121212211221211112221111112122212222121211121212221121111111111111111111111111111111111", "positions_angstrom": [[2.19, 5.267, 10.393], [1.918, 6.594, 11.244], [10.468, 1.197, 10.479], [10.174, 3.996, 5.494], [4.797, 2.52, 11.4], [6.128, 1.006, 5.972], [5.681, 1.571, 10.458], [4.032, 7.667, 8.595], [0.287, 7.834, 7.81], [8.171, 8.088, 8.159], [1.041, 5.224, 19.578], [9.475, 1.37, 5.885], [5.433, 10.312, 6.866], [2.952, 4.036, 9.693], [9.602, 9.126, 10.135], [0.064, 8.802, 13.089], [9.619, 8.668, 8.56], [2.504, 10.096, 7.128], [2.319, 4.42, 5.872], [2.261, 8.677, 6.326], [0.765, 8.012, 6.266], [6.958, 6.937, 10.241], [1.303, 0.606, 6.755], [10.314, 9.224, 5.655], [4.867, 1.74, 15.27], [5.412, 8.695, 6.549], [7.575, 3.194, 5.796], [2.307, 2.172, 12.934], [4.294, 8.113, 12.29], [4.285, 3.788, 10.553], [7.084, 6.708, 11.835], [9.198, 0.191, 10.56], [10.143, 3.914, 10.064], [4.936, 7.294, 7.291], [6.964, 3.878, 13.182], [0.596, 2.681, 10.578], [6.409, 2.52, 8.098], [6.594, 1.3, 9.16], [6.242, 6.45, 7.738], [1.938, 2.77, 9.656], [8.523, 5.543, 8.718], [9.952, 7.289, 12.932], [10.264, 0.127, 6.539], [8.06, 0.952, 9.686], [1.311, 0.018, 21.028], [3.156, 6.934, 12.248], [7.226, 5.131, 12.174], [5.773, 7.452, 12.451], [9.132, 2.937, 6.202], [0.816, 5.0, 6.126], [6.099, 10.469, 8.349], [1.86, 7.818, 10.183], [6.217, 2.586, 6.473], [9.75, 4.507, 8.592], [2.87, 3.132, 14.079], [9.269, 3.171, 7.807], [0.504, 5.069, 7.724], [4.152, 6.164, 6.415], [0.719, 6.55, 5.562], [4.096, 8.947, 10.884], [3.755, 4.588, 6.645], [6.532, 4.375, 14.638], [2.544, 9.824, 8.72], [3.454, 4.271, 8.209], [0.491, 6.446, 12.006], [7.463, 6.754, 8.731], [5.612, 3.122, 12.649], [8.602, 0.06, 12.061], [3.888, 0.28, 6.725], [4.923, 3.544, 6.147], [3.153, 8.598, 9.596], [9.679, 10.195, 8.002], [3.858, 5.094, 19.508], [2.536, 1.761, 23.272], [10.31, 1.753, 23.467], [3.94, 7.003, 23.762], [2.568, 0.004, 25.223], [7.82, 0.005, 25.224], [7.09, 0.408, 17.499], [6.506, 9.24, 19.091], [10.304, 5.25, 23.472], [7.814, 3.504, 25.238], [9.064, 1.82, 19.78], [1.778, 0.668, 13.406], [8.997, 5.212, 19.731], [9.749, 0.605, 14.476], [9.187, 3.5, 23.763], [2.564, 3.502, 25.233], [0.13, -0.002, 25.282], [0.318, 8.933, 16.149], [2.528, 5.247, 23.275], [6.418, 0.047, 21.287], [7.778, 5.247, 23.277], [7.685, 1.72, 21.126], [7.787, 1.763, 23.277], [10.311, 8.748, 23.464], [8.946, 3.478, 17.762], [3.643, 3.55, 21.643], [1.278, 1.752, 24.855], [7.817, 7.001, 25.228], [9.106, 8.61, 19.614], [5.376, 7.007, 25.292], [2.318, 8.782, 21.08], [7.788, 8.96, 21.086], [3.657, 1.822, 19.565], [6.375, 7.212, 21.035], [3.94, 3.504, 23.762], [6.529, 1.756, 24.86], [5.057, 8.752, 23.471], [10.072, 7.113, 17.791], [6.453, 3.451, 21.022], [4.032, 9.104, 13.561], [8.894, 0.0, 21.703], [7.811, 1.675, 16.023], [2.973, 10.177, 15.739], [0.126, 7.001, 25.287], [4.91, 10.264, 15.031], [5.38, 0.004, 25.285], [9.192, 6.999, 23.76], [5.373, 3.504, 25.291], [5.011, 0.076, 19.836], [3.946, 0.006, 23.759], [2.565, 7.0, 25.23], [6.524, 5.253, 24.863], [5.061, 1.756, 23.47], [10.217, 6.87, 19.978], [5.054, 5.255, 23.476], [7.58, 5.203, 21.124], [2.535, 8.751, 23.274], [2.374, 1.619, 21.233], [10.099, 3.46, 19.789], [0.796, 2.417, 18.342], [1.277, 8.748, 24.855], [8.932, 3.573, 21.645], [7.787, 8.751, 23.275], [-0.067, 9.151, 18.092], [0.123, 3.499, 25.289], [9.197, 0.0, 23.757], [6.527, 8.752, 24.857], [3.783, 0.061, 21.614], [0.942, 1.401, 15.996], [1.273, 5.248, 24.859], [3.692, 6.91, 21.49], [5.281, 3.557, 19.272], [1.478, 9.471, 14.47], [1.927, 7.674, 14.707], [8.446, 7.398, 12.38], [6.191, 0.387, 13.467], [6.425, 1.594, 19.183], [6.642, 9.8, 15.85], [5.452, 3.591, 17.364], [1.188, 8.278, 19.484], [8.104, 2.735, 13.264], [2.432, 5.18, 21.033], [1.165, 6.875, 21.515], [0.646, 6.348, 16.002], [4.781, 7.159, 17.673], [1.939, 6.105, 17.14], [4.753, 0.351, 17.615], [9.932, 2.404, 16.668], [3.528, 1.703, 11.956], [6.397, 5.335, 19.354], [5.24, 7.132, 19.389], [4.035, 5.405, 15.371], [8.878, 7.0, 21.615], [4.609, 3.71, 15.369], [1.089, 2.893, 12.117], [3.893, 8.85, 19.735], [1.153, 3.238, 21.095], [0.183, 4.268, 15.925], [3.003, 2.993, 16.91], [9.886, 6.61, 14.451], [1.752, -0.156, 18.176], [8.001, 0.678, 13.958], [9.08, 0.147, 17.663], [2.687, 1.277, 17.463]]}, "run_times": ["melt and quench of 2 cells with the learned potential PET-MAD, 64 runs (176 atoms): 2,322 to 5,152 s each on 4 vCPUs (AMD EPYC, Intel Xeon).", "r²SCAN relaxation, 127 runs (176 atoms): 468 to 9,899 s each on 16 vCPUs (AMD EPYC, Intel Xeon).", "HSE06 single point, 4 runs (176 atoms): 691 to 1,403 s each on 16 vCPUs (AMD EPYC, Intel Xeon)."]}